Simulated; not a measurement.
{"formula": "MgRh2As", "space_group": "P4/mmm", "property": "Bader charges", "method": {"name": "r²SCAN, with Bader's analysis of the density", "program": "our DFT code", "known_error": "In our tests on over 100 crystals, our DFT code's and VASP's mean charges of an element differed by 0.01 e in the median, and by about 0.3 e at most, in perchlorates, where our DFT code's match a calculation with all the electrons."}, "notes": ["A Bader charge is not an oxidation state: in a salt it's usually smaller, and in an alloy it also counts how the atoms share the space.", "Our own script averages the atoms' charges, and gives any maximum of the density on a bond between two like atoms of a non-metal or metalloid to those atoms.", "Electrons between the atoms, as in an electride, count as an atom's unless the density has a maximum there."], "values": {"mean_charges_e": {"Mg": 1.63, "Rh": -0.68, "As": -0.26}, "mean_basin_volumes_Å3": {"Mg": 4.9, "Rh": 18.0, "As": 16.2}}, "structure": {"cell": {"a": 4.09, "c": 3.41}, "sites": [["Mg", "1a", 0, 0, 0], ["Rh", "2e", 0, 0.5, 0.5], ["As", "1c", 0.5, 0.5, 0]], "relaxed_in": "r²SCAN", "starting_structure": "a calculated one from the Alexandria database"}, "ground_state": {"method": "r²SCAN", "program": "our DFT code", "energy_above_hull_meV_per_atom": 119, "magnetic_order": "none"}, "run_times": {"this_property": ["Our DFT code, r²SCAN single point with Bader charges (4 atoms, 3,718 k-points): 21 s on 4 vCPUs (Intel Xeon)."]}}